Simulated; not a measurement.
{"formula": "La3Y2Mg3", "space_group": "Immm", "property": "orbital make-up of the electronic states", "method": {"name": "r²SCAN, with Löwdin's projections of the states", "program": "our DFT code", "known_error": "In our tests on 61 crystals, our DFT code and VASP agreed within 0.05 eV on a centre and 1 point on a share nine times in ten, but another choice of orbitals often changes a share by 10 to 60% of itself, and typically moves a centre by 0.1 eV, or by 0.3 for an early metal's d and 0.7 for a metal's p."}, "notes": ["Our DFT code projects the states on free atoms' orbitals, made orthogonal by Löwdin's method, and our own script averages over energy, so counts and shares are approximate.", "A shell's centre is the mean energy of the middle 80% of its filled states, over all its element's atoms, and its marks are the means around their 10% and 90% points. Its count includes its share of the bonds, so a formally empty shell has one too.", "Energies are from the Fermi level, and states are counted down to −12 eV, or −17 for La 5d and Y 4d. A shell may have gaps between its marks, so its centre is a mean and needn't be a level. Weight in a distant band can pull a mark far out, and the centre too.", "Densities of states are of both spins, and are converged to about 5%, except beside narrow peaks and in dips. Those at the Fermi level are averaged over about 0.1 eV, so beside a steep edge they take in its tail.", "The rest of the states lies in shells that aren't named, such as most elements' outer s, or in no orbital, as between the atoms. Most metals' empty p shells aren't projected on, so their neighbours' counts and shares take in part of that weight.", "The d shells of La and Y are wide enough to take in part of the neighbours' states, so their weight in the filled states and at the Fermi level can be too high.", "The f shell of La is empty in the free atom, so its count is mixed in from other states, and its weight in the filled states and at the Fermi level depends much on the projection."], "caution": "The crystal's structure or ground state is in some doubt; see the notes after the results.", "values": {"filled_shells": {"La 5d": {"electrons_per_atom": 2.7, "centre_eV": -1.05, "lower_mark_eV": -2.7, "upper_mark_eV": -0.2}, "La 4f": {"electrons_per_atom": 0.1, "centre_eV": -0.57, "lower_mark_eV": -1.6, "upper_mark_eV": -0.1}, "Y 4d": {"electrons_per_atom": 2.1, "centre_eV": -0.84, "lower_mark_eV": -2.1, "upper_mark_eV": -0.2}}, "states_at_the_fermi_level_per_eV_per_atom": 1.19, "mean_states_per_eV_per_atom_in_ranges_from_the_fermi_level": {"−1.5 to 0 eV": 1.02, "−0.3 to 0 eV": 1.2, "0 to 0.3 eV": 1.12, "0 to 1.5 eV": 1.14}, "shares_at_the_fermi_level_percent": {"La 5d": 49, "Y 4d": 28, "La 4f": 5, "the rest": 19}, "states_at_the_fermi_level_per_eV_per_atom_of_its_element": {"La 5d": 1.55, "La 4f": 0.15, "Y 4d": 1.32}}, "structure": {"cell": {"a": 3.858, "b": 5.723, "c": 23.122}, "sites": [["La", "2a", 0, 0, 0], ["La", "4j", 0.5, 0, 0.3744], ["Y", "4i", 0, 0, 0.2352], ["Mg", "2c", 0.5, 0.5, 0], ["Mg", "4j", 0.5, 0, 0.1217]], "relaxed_in": "r²SCAN", "starting_structure": "a calculated one from the Alexandria database"}, "ground_state": {"method": "r²SCAN", "program": "our DFT code", "energy_above_hull_meV_per_atom": 24, "magnetic_order": "ferromagnetic", "kind_of_order_is_decided_in_this_method": false}, "notes_on_the_results": {"notes": ["Within 1.5 eV of the Fermi level the density of states, per eV and atom and averaged over about 0.1 eV, is highest (1.96) at the upper end of that range. Within 1.5 eV of the Fermi level it is lowest (0.47) at the lower end of that range.", "The remaining notes are on the crystal's structure and ground state.", "The magnetic order is undecided, since the lowest states are too close to rank with confidence. DFT often gives a metal weak moments that the real one lacks, so this one's may not be real."]}, "run_times": {"this_property": ["Our DFT code, r²SCAN single point with density of states, 2 runs (8 atoms, 17×17×17 k-mesh for the density of states, spin-polarised): 2.7 min (9×9×9 k-mesh) and 6.1 min (14×14×14 k-mesh) on 16 vCPUs (AMD EPYC)."]}}